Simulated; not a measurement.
{"formula": "CrRu6Al5", "space_group": "Cmmm", "property": "surface energy and work function", "of": {"face": "(1 0 0)", "termination": "CrRu6Al5, with CrRu6Al5 at 2.10 Å beneath it as cut"}, "method": {"name": "r²SCAN on a slab", "program": "dft", "known_error": "In our r²SCAN tests, work functions were 0.2 eV too low on average and up to 0.7 (37 faces of 16 crystals), and five elements' mean surface energies within 21% of measurement; compounds' are untested."}, "notes": ["The slab has no spin, so any moment that Cr would take up at the face is left out.", "The surface stress is rough: in our test on one face of a metal, it went from 0.8 to 1.9 N/m with the mesh and the thickness.", "The cut breaks 26.6 Ru–Al (2.57 to 2.59 Å), 16.0 Ru–Ru (2.95 to 3.02 Å), 10.7 Al–Al (2.95 to 2.98 Å), 5.3 Cr–Al (2.98 Å) and 5.3 Cr–Ru (2.56 Å) bonds per nm², for the two new faces together.", "The slab is bare and stoichiometric. A learned potential (PET-OMat) chose its cut and starting positions, from which r²SCAN relaxed it. A reconstruction may have been missed, and no other thickness was tried.", "The remaining notes are on the crystal's structure and ground state.", "r²SCAN puts the magnetic metals Cr, Fe and Co too low in energy beside many of their compounds, so one that has been made can seem unstable, most of all where that element is among its competing phases."], "structure": {"cell": {"a": 4.203, "b": 12.605, "c": 5.954}, "sites": [["Cr", "2a", 0, 0, 0], ["Ru", "4l", 0, 0.5, 0.2453], ["Ru", "8n", 0, 0.1642, 0.2486], ["Al", "2d", 0, 0, 0.5], ["Al", "4i", 0, 0.3322, 0], ["Al", "4j", 0, 0.334, 0.5]], "relaxed_in": "r²SCAN", "starting_structure": "a calculated one from the Alexandria database", "slab": {"atoms": 60, "thickness_A": 10.5, "surface_cell": {"a": 5.95, "b": 12.61, "gamma": 90.0}}}, "values": {"surface_energy_J_per_m2": 2.55, "work_function_eV": 4.81, "tensile_surface_stress_averaged_over_directions_N_per_m": 3.2, "outer_atoms_move_out_from_slab_middle_A": {"Cr": -0.18, "Al": {"least": -0.03, "greatest": 0.16}, "Ru": -0.03}}, "ground_state": {"method": "r²SCAN", "program": "dft", "energy_above_hull_meV_per_atom": 2, "magnetic_order": "none"}, "run_times": {"this_property": ["The learned potential PET-OMat, first guess at the structure, which DFT may not use (12 atoms): 9 s on 4 vCPUs (AMD EPYC).", "The learned potential PET-OMat, screening and relaxations of candidate slabs, 3 runs (at most 112 atoms): from 26 s (1 face) to 4.2 min (14 faces) on 16 vCPUs (AMD EPYC), summing to 6.1 min.", "r²SCAN relaxation in a fixed cell, 3 runs (cell with vacuum): from 27 s (24 atoms, 81 k-points, 7 steps) to 40 s (60 atoms, 21 k-points, 5 steps) on 16 vCPUs, summing to 1.7 min.", "r²SCAN single point, 6 runs: from 16 s (12 atoms, 1,430 k-points) to 1.8 min (12 atoms, 1,550 k-points) on 16 vCPUs, summing to 4.5 min.", "Together these used 3.3 vCPU-hours.", "These runs were for 3 cuts of its faces together."]}}